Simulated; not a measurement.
{"formula": "Na2Ca3US6", "space_group": "C2/m", "property": "magnetic ground state among collinear orders", "method": {"name": "r²SCAN", "program": "dft", "known_error": "On compounds of Ce, Yb and the actinides in our tests, it told rightly whether a magnet has a net moment or is an antiferromagnet in 29 of 41, and gave moments to 30 of 43 that have no magnetic order. Its competing phases and elements may have used any of our builds. Put on one zero, their energies agreed within 0.13 meV per atom in nine of ten, but about one magnetic run in fifty ended in another state."}, "notes": ["The moments are spins alone, and a site's is that within a sphere whose radius is about 0.4 of its atom's shortest bond.", "A label such as S1 counts that element's sites, in the structure's order.", "The values with spin–orbit coupling rest on a further run, with no atom moved and the spins started along c. All the others leave it out. A small change in an actinide's spin doesn't show that the coupling matters little.", "A partly filled 5f shell has several states in r²SCAN, and a calculation can end in one that is up to 0.1 eV per atom above the lowest, with another gap and another ranking of the magnetic orders.", "The moments on uranium are the spins alone, without the orbital moment, which opposes the spin and is usually as large or larger. The real moments on uranium, and their order, may be quite different, or they may vanish.", "The fillings of the 5f orbitals in these states weren't compared, so some of the difference between them may not be a coupling of the spins.", "r²SCAN puts the filled 5f levels of uranium too high and the empty ones too low, so the real gap may be much wider than r²SCAN's."], "caution": "Some of these results are doubtful; see the notes after them.", "structure": {"cell": {"a": 6.998, "b": 12.066, "c": 6.922, "beta": 109.45}, "sites": [["Na", "4g", 0, 0.1665, 0], ["Ca", "2c", 0, 0, 0.5], ["Ca", "4h", 0, 0.3292, 0.5], ["U", "2b", 0, 0.5, 0], ["S", "4i", 0.2681, 0, 0.2454], ["S", "8j", 0.2431, 0.3415, 0.2515]], "relaxed_in": "r²SCAN", "starting_structure": "a calculated one from the Alexandria database"}, "values": {"magnetic_order": "antiferromagnetic", "kind_of_order_is_decided_in_this_method": true, "net_moment_μB_per_formula_unit": 0.0, "site_moments_μB": {"U": [1.92, -1.92], "S1": [0.03, -0.03]}, "with_spin_orbit": {"sizes_of_spin_moments_μB": {"U": 1.8}}, "without_it_on_the_same_k_points": {"sizes_of_spin_moments_μB": {"U": 1.92}}, "list_of_orders": [{"order": "spins opposed in 3/4 of the U–U pairs at 6.96 Å", "energy_meV_per_magnetic_atom": -70}, {"order": "the ground state's order (spins opposed in half of the U–U pairs at 6.96 Å)", "energy_meV_per_magnetic_atom": -70}, {"order": "spins opposed in 1/4 of the U–U pairs at 6.96 Å", "energy_meV_per_magnetic_atom": -70}, {"order": "parallel spins", "energy_meV_per_magnetic_atom": 0}]}, "ground_state": {"method": "r²SCAN", "program": "dft", "energy_above_hull_meV_per_atom": 17}, "notes_on_the_results": {"notes": ["By their coarse meshes of k-points, the list's energies can be several meV off.", "Spins are parallel out to 6.92 Å, and opposed in half of the U–U pairs at 6.97 Å and in all at 7.00 Å. The spins form alternating (110) layers, 5.8 Å apart. With its spins parallel, the net moment is 2.00 μB per formula unit, which counts the spin outside the spheres too.", "This is the lowest state found from seven collinear starts. The list's distances and energies, per U, are from rougher runs with fewer k-points, on the structure relaxed from parallel spins. With the two compared states relaxed and with the full k-points, this state lies 74 meV per U below parallel spins. The list leaves out further states, from −62 up."]}}